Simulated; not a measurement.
{"formula": "Sc3AlO", "space_group": "Cmcm", "property": "electric field gradients and quadrupole couplings", "method": {"name": "r²SCAN", "program": "dft", "known_error": "In our tests on 74 crystals, 83 quadrupole couplings of various elements lay typically 10% from the measured ones, and within 25% four times in five, though small ones can be far off."}, "notes": ["The gradients are for atoms at rest. Vzz is the tensor's principal value of largest size. A coupling is the size of eQVzz/h, for the isotope's tabulated quadrupole moment Q (Stone, IAEA, INDC(NDS)-0833, 2021). A site's number counts its element's sites in the structure's order."], "caution": "Some of these results are doubtful; see the notes after them.", "structure": {"cell": {"a": 3.318, "b": 11.557, "c": 8.924}, "sites": [["Sc", "4c", 0, 0.0379, 0.25], ["Sc", "8f", 0, 0.3741, 0.0391], ["Al", "4c", 0, 0.7455, 0.25], ["O", "4a", 0, 0, 0]], "relaxed_in": "r²SCAN", "starting_structure": "a calculated one from the Alexandria database"}, "values": {"sites": {"Sc1": {"Vzz_1e21_V_per_m2": -4.92, "asymmetry": 0.23, "isotope": "45Sc", "quadrupole_coupling_size_MHz": 26.2, "highest_NQR_line_MHz": 5.58}, "Sc2": {"Vzz_1e21_V_per_m2": -0.6, "asymmetry": 0.7, "isotope": "45Sc", "quadrupole_coupling_size_MHz": 3.17, "highest_NQR_line_MHz": 0.644}, "Al": {"Vzz_1e21_V_per_m2": 3.33, "asymmetry": 0.36, "Vzz_axis": "along a", "isotope": "27Al", "quadrupole_coupling_size_MHz": 11.8, "highest_NQR_line_MHz": 3.46}, "O": {"Vzz_1e21_V_per_m2": 0.88, "asymmetry": 0.49, "isotope": "17O", "quadrupole_coupling_size_MHz": 0.545, "highest_NQR_line_MHz": 0.157}}}, "ground_state": {"method": "r²SCAN", "program": "dft", "energy_above_hull_meV_per_atom": 39, "magnetic_order": "none"}, "notes_on_the_results": {"notes": ["By Löwdin's projections, Al's p orbital along the axis of Vzz holds 0.75 electrons, and the two across it 1.03 each on average. These counts move charge from anions to cations, so they compare only between sites with like neighbours, and to about 0.03 electron. In our tests such counts followed large changes of a gradient, but not always those of about 10%.", "At Sc1, Sc2 and O, a coarser mesh of k-points may change the gradient by up to a quarter, or by 0.04 × 10²¹ V/m² where it is small.", "The remaining notes are on the crystal's structure and ground state.", "The crystal lies 39 meV per atom above another structure of this formula, one from OQMD in space group Pm-3m."]}, "run_times": {"this_property": ["r²SCAN single point with electric field gradients, 2 runs (10 atoms): 11 s (1,176 k-points) and 14 s (2,430 k-points) on 16 vCPUs (AMD EPYC).", "r²SCAN single point (10 atoms, 600 k-points): 27 s on 4 vCPUs (AMD EPYC).", "Together these used 8.5 vCPU-minutes."]}}